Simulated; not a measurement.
{"formula": "La3Ni7Rh2", "space_group": "R-3m", "property": "orbital make-up of the electronic states", "method": {"name": "r²SCAN, with Löwdin's projections of the states", "program": "our DFT code", "known_error": "In our tests on 61 crystals, our DFT code and VASP agreed within 0.05 eV on a centre and 1 point on a share nine times in ten, but another choice of orbitals often changes a share by 10 to 60% of itself, and typically moves a centre by 0.1 eV, or by 0.3 for an early metal's d and 0.7 for a metal's p."}, "notes": ["Our DFT code projects the states on free atoms' orbitals, made orthogonal by Löwdin's method, and our own script averages over energy, so counts and shares are approximate.", "A shell's centre is the mean energy of the middle 80% of its filled states, over all its element's atoms, and its marks are the means around their 10% and 90% points. Its count includes its share of the bonds, so a formally empty shell has one too.", "Energies are from the Fermi level, and states are counted down to −12 eV, or −17 for La 5d. A shell may have gaps between its marks, so its centre is a mean and needn't be a level. Weight in a distant band can pull a mark far out, and the centre too.", "Densities of states are of both spins, and are converged to about 5%, except beside narrow peaks and in dips. Those at the Fermi level are averaged over about 0.1 eV, so beside a steep edge they take in its tail.", "The rest of the states lies in shells that aren't named, such as most elements' outer s, or in no orbital, as between the atoms. Most metals' empty p shells aren't projected on, so their neighbours' counts and shares take in part of that weight.", "The d shell of La is wide enough to take in part of the neighbours' states, so its weight in the filled states and at the Fermi level can be too high.", "The f shell of La is empty in the free atom, so its count is mixed in from other states, and its weight in the filled states and at the Fermi level depends much on the projection."], "caution": "The crystal's structure or ground state is in some doubt; see the notes after the results.", "values": {"filled_shells": {"La 5d": {"electrons_per_atom": 2.5, "centre_eV": -2.83, "lower_mark_eV": -4.9, "upper_mark_eV": -0.9}, "La 4f": {"electrons_per_atom": 0.3, "centre_eV": -1.86, "lower_mark_eV": -3.6, "upper_mark_eV": -0.6}, "Ni 3d": {"electrons_per_atom": 8.8, "centre_eV": -1.87, "lower_mark_eV": -3.2, "upper_mark_eV": -0.7}, "Rh 4d": {"electrons_per_atom": 8.3, "centre_eV": -2.6, "lower_mark_eV": -4.3, "upper_mark_eV": -0.6}}, "states_at_the_fermi_level_per_eV_per_atom": 0.69, "mean_states_per_eV_per_atom_in_ranges_from_the_fermi_level": {"−1.5 to 0 eV": 1.76, "−0.3 to 0 eV": 0.69, "0 to 0.3 eV": 0.84, "0 to 1.5 eV": 0.67}, "shares_at_the_fermi_level_percent": {"Ni 3d": 45, "Rh 4d": 25, "La 5d": 13, "La 4f": 2, "the rest": 16}, "states_at_the_fermi_level_per_eV_per_atom_of_its_element": {"La 5d": 0.36, "La 4f": 0.044, "Ni 3d": 0.53, "Rh 4d": 1.03}}, "structure": {"cell": {"a": 5.064, "c": 25.5}, "sites": [["La", "3a", 0, 0, 0], ["La", "6c", 0, 0, 0.1382], ["Ni", "3b", 0, 0, 0.5], ["Ni", "18h", 0.1651, 0.8349, 0.4167], ["Rh", "6c", 0, 0, 0.3305]], "relaxed_in": "r²SCAN", "starting_structure": "a calculated one from the Open Quantum Materials Database"}, "ground_state": {"method": "r²SCAN", "program": "our DFT code", "energy_above_hull_meV_per_atom": 98, "magnetic_order": "ferromagnetic", "kind_of_order_is_decided_in_this_method": false}, "notes_on_the_results": {"notes": ["Within 1.5 eV of the Fermi level the density of states, per eV and atom and averaged over about 0.1 eV, is highest (2.91) at −1.15 eV. Within 1.5 eV of the Fermi level it is lowest (0.51) at +0.55 eV.", "The remaining notes are on the crystal's structure and ground state.", "The magnetic order is undecided, since the lowest states are too close to rank with confidence. DFT often gives a metal weak moments that the real one lacks, so this one's may not be real.", "The ground state leaves out spin–orbit coupling, which is strong on Rh, and can change or remove the moments, and with them the order and any gap."]}, "run_times": {"this_property": ["Our DFT code, r²SCAN single point with density of states (12 atoms, 8×8×8 k-mesh, 15×15×15 k-mesh for the density of states, spin-polarised): 5.5 min on 16 vCPUs (Intel Xeon)."]}}